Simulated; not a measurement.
{"formula": "K4H3Cl", "space_group": "Cmmm", "property": "electric field gradients and quadrupole couplings", "method": {"name": "r²SCAN+rVV10", "program": "dft", "known_error": "In our tests on 74 crystals, 83 quadrupole couplings of various elements lay typically 10% from the measured ones, and within 25% four times in five, though small ones can be far off."}, "notes": ["The gradients are for atoms at rest. Vzz is the tensor's principal value of largest size. A coupling is the size of eQVzz/h, for the isotope's tabulated quadrupole moment Q (Stone, IAEA, INDC(NDS)-0833, 2021). A site's number counts its element's sites in the structure's order.", "Our tests had no ²H.", "The remaining notes are on the crystal's structure and ground state.", "The gap in r²SCAN+rVV10 is typically 20 to 30% too narrow, by our tests."], "caution": "Some of these results are doubtful; see the notes after them.", "values": {"sites": {"K1": {"Vzz_1e21_V_per_m2": 0.56, "asymmetry": 0.26, "isotope": "39K", "quadrupole_coupling_size_MHz": 0.818, "highest_NQR_line_MHz": 0.414}, "K2": {"Vzz_1e21_V_per_m2": -0.52, "asymmetry": 0.2, "isotope": "39K", "quadrupole_coupling_size_MHz": 0.757, "highest_NQR_line_MHz": 0.381}, "H1": {"Vzz_1e21_V_per_m2": 0.013, "asymmetry": 0.71, "isotope": "2H", "quadrupole_coupling_size_MHz": 0.0009, "highest_NQR_line_MHz": 0.0009}, "H2": {"Vzz_1e21_V_per_m2": -0.013, "asymmetry": 0.96, "isotope": "2H", "quadrupole_coupling_size_MHz": 0.0009, "highest_NQR_line_MHz": 0.0009}, "Cl": {"Vzz_1e21_V_per_m2": -0.56, "asymmetry": 0.93, "Vzz_axis": "along c", "isotope": "35Cl", "quadrupole_coupling_size_MHz": 1.11, "highest_NQR_line_MHz": 0.627}}}, "structure": {"cell": {"a": 8.257, "b": 11.674, "c": 4.116}, "sites": [["K", "4g", 0.2685, 0, 0], ["K", "4j", 0, 0.2587, 0.5], ["H", "2c", 0.5, 0, 0.5], ["H", "4e", 0.25, 0.25, 0], ["Cl", "2d", 0, 0, 0.5]], "relaxed_in": "r²SCAN+rVV10", "starting_structure": "a calculated one from the Alexandria database"}, "ground_state": {"method": "r²SCAN+rVV10", "program": "dft", "energy_above_hull_meV_per_atom": 18, "magnetic_order": "none"}, "notes_on_the_results": {"notes": ["By Löwdin's projections, Cl's p orbital along the axis of Vzz holds 1.94 electrons, and the two across it 1.94 each on average. These counts move charge from anions to cations, so they compare only between sites with like neighbours, and to about 0.03 electron. In our tests an imbalance of under 0.2 electron followed the gradient poorly.", "Where the asymmetry is near 1, Vzz's sign and axis say little."]}, "run_times": {"this_property": ["r²SCAN+rVV10 single point with electric field gradients (8 atoms, 224 k-points): 11 s on 4 vCPUs (Intel Xeon).", "r²SCAN+rVV10 single point (8 atoms, 224 k-points): 12 s on 4 vCPUs (Intel Xeon).", "Together these used 92 vCPU-seconds."]}}